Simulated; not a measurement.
{"formula": "LaFeN3", "space_group": "C2/m", "property": "band gap and magnetic moments under pressure", "method": {"name": "r²SCAN, from cells of slightly less and more volume with the shape and atoms relaxed, at 0 K", "program": "dft", "known_error": "In our tests of r²SCAN on nine mostly stiff crystals without moments, the gap's dE/d ln V was on average 1.0 eV from the measured one and its dE/dP 7 meV per GPa, though a soft crystal's error per GPa can be many times that, and those tests say nothing of a magnet's slopes."}, "notes": ["The remaining notes are on the crystal's structure and ground state.", "r²SCAN can choose the wrong magnetic order, or give one to a crystal that really has none."], "caution": "Some of these results are doubtful; see the notes after them.", "values": {"gap_slope_with_pressure_meV_per_GPa": -5.8, "gap_slope_with_log_volume_eV": 0.47, "least_direct_gap_slope_with_log_volume_eV": 0.7, "log_moment_slope_with_log_volume": 1.14, "hydrostatic_bulk_modulus_GPa": 82.2}, "structure": {"cell": {"a": 10.929, "b": 4.007, "c": 7.457, "beta": 102.24}, "sites": [["La", "4i", 0.1747, 0, 0.2867], ["Fe", "4i", 0.4592, 0, 0.3449], ["N", "4i", 0.3491, 0, 0.9558], ["N", "4i", 0.3709, 0, 0.5324], ["N", "4i", 0.3938, 0, 0.116]], "relaxed_in": "r²SCAN", "starting_structure": "a calculated one from the Alexandria database"}, "ground_state": {"method": "r²SCAN", "program": "dft", "energy_above_hull_meV_per_atom": 203, "band_gap_eV": 0.98, "magnetic_order": "antiferromagnetic"}, "notes_on_the_results": {"notes": ["With 2% less and more volume (steps of 0.02 in ln V), and the shape and atoms relaxed, in the same magnetic order, the pressure changes by +1.71 and −1.57 GPa, which is a bulk modulus of 82.2 GPa. Each 1% of volume changes a by 0.37%, b by 0.49% and c by 0.16%, and the angles too.", "The r²SCAN gap changes by −8 meV when squeezed and by +11 meV when stretched, so dE/d ln V is 0.47 eV and dE/dP is −5.8 meV per GPa.", "The least direct gap changes by −13 meV when squeezed and by +15 meV when stretched, so its dE/d ln V is 0.70 eV and its dE/dP is −8.6 meV per GPa.", "The integral of the spin density's size, which is 0.59 μB per atom, changes by −2.34% when squeezed and by +2.23% when stretched, so d ln m/d ln V is 1.14.", "A slope of under 1 eV in the volume is within the method's error, so even its sign is unsure.", "The remaining notes are on the crystal's structure and ground state.", "Another structure of this formula, one built by analogy with a form of LaMnN₃, in space group C2/m too but with its atoms arranged differently, lies 38 meV per atom below the crystal.", "Without a U, the gap in r²SCAN of a compound with moments on an open d shell can be several times too narrow."]}, "run_times": {"this_property": ["r²SCAN relaxation in a fixed cell, 11 runs (20 atoms, 140 k-points, spin-polarised): from 38 s (2 steps) to 3.0 min (6 steps) on 16 vCPUs (Intel Xeon), summing to 19 min.", "r²SCAN single point with band energies, 3 runs (20 atoms, 140 k-points, bands at 70 k-points, spin-polarised): 45 to 75 s each on 16 vCPUs (Intel Xeon), summing to 2.9 min.", "Together these used 5.8 vCPU-hours."]}}